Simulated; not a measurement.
{"formula": "Tl2PuS2Cl2", "space_group": "Cmcm", "property": "relaxed structure and formation energy", "method": {"name": "r²SCAN+rVV10", "program": "dft", "known_error": "On compounds of Pa to Cm in our tests, with or without rVV10, it missed over 50 measured formation enthalpies by 0.07 to 0.08 eV per atom and 147 volumes by 2.2% on average."}, "notes": ["A learned potential took the relaxation's first steps, and DFT finished it. No distortion of lower symmetry was looked for, except any that an order of spins or orbitals brings, so the crystal may be unstable against one.", "In our tests the cohesive energies of Th to Cm missed by up to 1 eV per atom.", "Without spin–orbit coupling, which lowers free atoms of Tl, Pb, Bi and Po, the cohesive energy is too high.", "The density takes Pu's mass number as 244.", "A label such as Tl1 counts that element's sites, in the structure's order.", "A partly filled 5f shell has several states in r²SCAN, and a calculation can end in one that is up to 0.1 eV per atom above the lowest, with another gap and another ranking of the magnetic orders. An order of the 5f electrons can distort a crystal far more here than it really does: in our tests it strained a cubic one by 3.5%.", "The moments on plutonium are the spins alone, without the orbital moment, which opposes the spin and is usually as large or larger. The real moments on plutonium, and their order, may be quite different, or they may vanish.", "Plutonium has no stable isotope, so this crystal is radioactive.", "r²SCAN+rVV10 can choose the wrong magnetic order, or give one to a crystal that really has none."], "caution": "Some of these results are doubtful; see the notes after them.", "structure": {"cell": {"a": 5.346, "b": 14.606, "c": 10.257}, "sites": [["Tl", "4c", 0, 0.3569, 0.25], ["Tl", "4c", 0, 0.643, 0.25], ["Pu", "4a", 0, 0, 0], ["S", "4b", 0, 0.5, 0], ["S", "4c", 0, 0.0359, 0.25], ["Cl", "8f", 0, 0.176, 0.556]], "relaxed_in": "r²SCAN+rVV10", "before_relaxation": {"source": "a calculated one from the Alexandria database", "space_group": "I4/mmm", "cell": {"a": 5.249, "c": 16.214}, "sites": [["Tl", "4e", 0, 0, 0.3703], ["Pu", "2a", 0, 0, 0], ["S", "4c", 0, 0.5, 0], ["Cl", "4e", 0, 0, 0.1647]]}}, "values": {"formation_energy_eV_per_atom": -1.396, "cohesive_energy_eV_per_atom": 3.85, "band_gap_eV": 0.49, "gap_is_direct": true, "least_direct_gap_eV": 0.49, "density_g_per_cm3": 6.53, "volume_Å3_per_atom": 28.6, "magnetic_order": "ferromagnetic", "kind_of_order_is_decided_in_this_method": false, "net_moment_μB_per_formula_unit": 4.0, "dimensions_of_bonding": 3, "is_polar": false, "nearest_neighbours_Å": {"Pu–S": 2.62, "Pu–Cl": 2.63, "Tl–S": 3.1}, "neighbours": {"Tl1": "4 S (2 at 3.31 and 2 at 3.74 Å) and 4 Cl at 3.37 Å", "Tl2": "4 S (2 at 3.10 and 2 at 3.31 Å) and 2 Cl at 3.31 Å", "Pu": "4 S (2 at 2.62 and 2 at 2.67 Å) and 2 Cl at 2.63 Å [PuS₄Cl₂ octahedron]", "S1": "2 Pu at 2.67 Å (180° apart) and 4 Tl at 3.31 Å", "S2": "2 Pu at 2.62 Å (157° apart) and 4 Tl (2 at 3.10 and 2 at 3.74 Å)", "Cl": "1 Pu at 2.63 Å and 3 Tl (1 at 3.31 and 2 at 3.37 Å)"}}, "notes_on_the_results": {"notes": ["The crystal's relaxation began in space group I4/mmm with 7 atoms in the primitive cell, and didn't keep that symmetry.", "Through its 4 S and 4 Cl, Tl1 shares faces with 3 Tl and 4 Pu, edges with 2 Tl, and corners with 6 Tl. Through its 4 S and 2 Cl, Tl2 shares a face with 1 Tl, edges with 2 Tl and 4 Pu, and corners with 8 Tl (Tl–S–Tl 102 to 180°) and 2 Pu. Through its 4 S and 2 Cl, Pu shares faces with 4 Tl, edges with 4 Tl, and corners with 2 Tl and 4 Pu (Pu–S–Pu 157 to 180°).", "The formation energy is relative to hcp Tl, distorted δ-Pu (not its usual form, antiferromagnetic in r²SCAN+rVV10, unlike the real metal), orthorhombic S₈ and Cl₂ molecules.", "No energy above the hull was calculated in this method.", "The magnetic order is undecided, since the lowest states are too close to rank with confidence.", "The band gap is direct, at a point near k = (0.5, 0, 0). Both edges of the gap belong to the majority spin. The conduction bands are as low at the zone-boundary point k = (0.5, 0.5, 0), to within 0.01 eV. r²SCAN puts the filled 5f levels of plutonium too high and the empty ones too low, so the real gap may be much wider than r²SCAN's. The calculation leaves out spin–orbit coupling, which may narrow or close its gap. In our tests on 202 insulators with thallium, it took 0.15 eV off the gap in the median, and up to 1.0. Here k is in the reciprocal axes of the conventional cell.", "The crystal's relaxation moved far from the starting structure.", "The f electrons can settle in several states here, and a plain start needn't reach the lowest. So after a first relaxation and search of the magnetic orders, the DFT code searched for it, on coarse settings and with no symmetry imposed. The r²SCAN+rVV10 structure and order were then found again, starting from that search's orbitals, which have less symmetry than the structure that is given, as the final ones may. A lower state may still exist, as in a larger cell. Each search of the orbitals was also tried with a negligible U, of 10⁻⁶ eV, which can change where it ends. The crystal isn't compared with competing phases, since their orbitals weren't searched in that way. The ground state wasn't run with spin–orbit coupling."]}, "run_times": {"relaxation_and_ground_state": ["The learned potential PET-OMat, first guess at the structure, which DFT may not use (7 atoms): 12 s on 4 vCPUs (AMD EPYC).", "r²SCAN+rVV10 single point, 22 runs (spin-polarised): from 27 s (7 atoms, 147 k-points, light settings) to 37 min (14 atoms, 96 k-points) on 4 vCPUs (Intel Xeon), summing to 3.2 h.", "r²SCAN+rVV10 single point, 6 runs (spin-polarised): from 16 s (14 atoms, 100 k-points, light settings) to 25 min (56 atoms, 12 k-points, light settings) on 16 vCPUs, summing to 34 min.", "r²SCAN+rVV10 relaxation, 13 runs (spin-polarised): from 34 s (14 atoms, 48 k-points, 2 steps) to 22 min (14 atoms, 108 k-points, 28 steps) on 16 vCPUs, summing to 97 min.", "r²SCAN+rVV10 relaxation (14 atoms, 120 k-points, spin-polarised, 8 steps): 7.1 min on 32 vCPUs (Intel Xeon).", "r²SCAN+rVV10 relaxation, unconverged (14 atoms, 60 k-points, spin-polarised, 30 steps): 31 min on 16 vCPUs (Intel Xeon).", "r²SCAN+rVV10 search for the lowest filling of the orbitals, 6 runs (spin-polarised, light settings): from 59 s (14 atoms, 9 k-points) to 3.4 min (28 atoms, 4 k-points) on 4 vCPUs (Intel Xeon), summing to 14 min.", "r²SCAN+rVV10 single point with band energies (14 atoms, 96 k-points, bands at 193 k-points, spin-polarised): 17 min on 16 vCPUs (Intel Xeon).", "r²SCAN+rVV10 single point with band energies (14 atoms, 96 k-points, bands at 48 k-points, spin-polarised): 26 min on 4 vCPUs (Intel Xeon).", "Together these used 67 vCPU-hours."]}}